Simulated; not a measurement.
{"formula": "Y3Au4Zn2", "space_group": "Amm2", "property": "relaxed structure and formation energy", "method": {"name": "r²SCAN", "program": "our DFT code", "known_error": "On alloys and other crystals with few anions or none in our tests, it missed measured formation enthalpies by 0.05 eV per atom and volumes by 1.5% on average. Its competing phases and elements may have used one too. Put on one zero, their energies agreed within 0.13 meV per atom in nine of ten, but about one magnetic run in fifty ended in another state."}, "notes": ["A learned potential took the relaxation's first steps, and DFT finished it. No distortion of lower symmetry was looked for, except any that an order of spins or orbitals brings, so the crystal may be unstable against one.", "The values with spin–orbit coupling rest on a further run, with no atom moved. All the others leave it out. In our tests on six compounds, our DFT code and VASP differed by 0.01 eV per atom on average in the coupling's effect on the formation energy.", "The hull is built from a list of measured and predicted phases of these elements, in the same method. Most of those were relaxed by a learned potential and then loosely by DFT, which in a few left the potential's cell as it was.", "In our tests the cohesive energies of 22 transition metals missed by 0.4 eV per atom on average, and a compound carries its elements' errors in proportion.", "The states at the Fermi level are averaged over about 0.1 eV.", "A label such as Y1 counts that element's sites, in the structure's order.", "The formation energy is relative to hcp Y (ferromagnetic in r²SCAN, unlike the real metal; the moments lower that metal by about 40 meV per Y atom), fcc Au and hcp Zn.", "Our list of phases has no other structure of this formula, so none was compared.", "The relaxed crystal is itself among the listed phases, one from the Materials Project."], "structure": {"cell": {"a": 3.839, "b": 12.803, "c": 7.619}, "sites": [["Y", "2a", 0, 0, 0], ["Y", "4d", 0, 0.1915, 0.3801], ["Au", "2a", 0, 0, 0.6127], ["Au", "2b", 0.5, 0, 0.3203], ["Au", "4e", 0.5, 0.1754, 0.0734], ["Zn", "4e", 0.5, 0.1287, 0.7185]], "relaxed_in": "r²SCAN", "before_relaxation": {"source": "a calculated one from the Materials Project", "space_group": "Amm2", "cell": {"a": 3.866, "b": 12.789, "c": 7.574}, "sites": [["Y", "2a", 0, 0, 0], ["Y", "4d", 0, 0.1916, 0.3783], ["Au", "2a", 0, 0, 0.6114], ["Au", "2b", 0.5, 0, 0.3199], ["Au", "4e", 0.5, 0.1754, 0.0707], ["Zn", "4e", 0.5, 0.128, 0.7152]]}}, "values": {"formation_energy_eV_per_atom": -0.797, "energy_above_hull_meV_per_atom": 9, "cohesive_energy_eV_per_atom": 4.02, "band_gap_eV": 0.0, "states_at_fermi_level_per_eV_per_atom": 0.58, "unenhanced_sommerfeld_coefficient_mJ_per_K2_per_mol_of_atoms": 1.38, "density_g_per_cm3": 10.51, "volume_Å3_per_atom": 20.81, "magnetic_order": "none", "formation_energy_with_spin_orbit_eV_per_atom": -0.827, "band_gap_with_spin_orbit_eV": 0.0, "states_at_fermi_level_with_spin_orbit_per_eV_per_atom": 0.58, "dimensions_of_bonding": 3, "is_polar": true, "nearest_neighbours_Å": {"Au–Zn": 2.66, "Au–Au": 2.93, "Y–Au": 2.95}, "neighbours": {"Y1": "7 Au (1 at 2.95, 4 at 3.01 and 2 at 3.10 Å) and 4 Zn at 3.32 Å", "Y2": "7 Au at 2.96 to 3.15 Å and 4 Zn (2 at 3.24 and 2 at 3.31 Å)", "Au1": "4 Zn at 2.66 Å, 2 Au at 2.94 Å and 3 Y (1 at 2.95 and 2 at 3.02 Å)", "Au2": "4 Au (2 at 2.93 and 2 at 2.94 Å), 6 Y (2 at 3.10 and 4 at 3.15 Å) and 2 Zn at 3.45 Å", "Au3": "2 Zn at 2.74 and 2.77 Å, 1 Au at 2.93 Å and 6 Y (2 at 2.96, 2 at 3.01 and 2 at 3.03 Å)", "Zn": "5 Au (4 at 2.66 to 2.77 and 1 at 3.45 Å), 6 Y (2 at 3.24, 2 at 3.31 and 2 at 3.32 Å) and 1 Zn at 3.30 Å"}, "shortest_distances_of_other_pairs_Å": {"Y–Y": 3.79}, "lowest_mixture_of_other_formulas": [{"formula": "YAuZn", "space_group": "Pnma", "share_of_atoms": 0.667, "formation_energy_eV_per_atom": -0.749, "structure_is_by_analogy": true}, {"formula": "YAu2", "space_group": "I4/mmm", "share_of_atoms": 0.333, "formation_energy_eV_per_atom": -0.919, "structure_is_from": "the Materials Project"}], "energy_above_that_mixture_meV_per_atom": 9}, "notes_on_the_results": {"notes": ["No lower state came from starting with parallel or opposed spins."]}, "run_times": {"relaxation_and_ground_state": ["The learned potential PET-MAD, first guess at the structure, which DFT may not use (9 atoms): 10 s on 4 vCPUs (Intel Xeon).", "Our DFT code, r²SCAN single point, 10 runs (9 atoms): from 14 s (168 k-points, light settings) to 41 s (168 k-points, spin-polarised, light settings) on 4 vCPUs (AMD EPYC), summing to 4.4 min.", "Our DFT code, r²SCAN single point, 3 runs (18 atoms, spin-polarised, light settings): from 21 s (96 k-points) to 30 s (90 k-points) on 16 vCPUs (AMD EPYC), summing to 75 s.", "Our DFT code, r²SCAN relaxation (9 atoms, 224 k-points, 5 steps): 15 s on 16 vCPUs (AMD EPYC).", "Our DFT code, r²SCAN single point with band energies (9 atoms, 210 k-points, bands at 211 k-points): 21 s on 16 vCPUs (AMD EPYC).", "Our DFT code, r²SCAN single point with density of states (9 atoms, 128 k-points, 1,024-point k-mesh for the density of states): 16 s on 16 vCPUs (AMD EPYC).", "Our DFT code, r²SCAN+SOC single point with density of states (9 atoms, 128 k-points, 1,024-point k-mesh for the density of states): 55 s on 16 vCPUs (AMD EPYC).", "Together these used 67 vCPU-minutes."]}}